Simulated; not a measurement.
{"formula": "Sr2(OH)2BrCl", "space_group": "P3m1", "property": "refractive index and optical absorption", "method": {"name": "r²SCAN by independent particles, moved to HSE06's gap, without excitons, local fields, phonons or spin–orbit coupling", "program": "dft", "known_error": "In our tests on 54 crystals with direct gaps over 1.2 eV, it missed the refractive index measured below the gap by 3% on average, while Abbe numbers were about a quarter too high, and absorption near the edge was often only half the measured."}, "notes": ["The remaining notes are on the crystal's structure and ground state.", "The gap in r²SCAN is typically 20 to 30% too narrow, by our tests."], "caution": "Some of these results are doubtful; see the notes after them.", "structure": {"cell": {"a": 4.174, "c": 10.26}, "sites": [["Sr", "1a", 0, 0, 0], ["Sr", "1b", "1/3", "2/3", 0.4827], ["O", "1c", "2/3", "1/3", 0.4204], ["O", "1c", "2/3", "1/3", 0.9373], ["H", "1c", "2/3", "1/3", 0.3263], ["H", "1c", "2/3", "1/3", 0.843], ["Br", "1a", 0, 0, 0.6833], ["Cl", "1b", "1/3", "2/3", 0.1813]], "relaxed_in": "r²SCAN", "starting_structure": "a calculated one from the Open Quantum Materials Database"}, "values": {"refractive_index_at_long_wavelengths": 1.67, "electronic_permittivity": 2.8, "refractive_index_at_589_nm": 1.69, "birefringence_at_long_wavelengths": 0.003, "birefringence_at_589_nm": 0.001, "abbe_number": 46, "onset_of_direct_absorption_at_1_per_μm_eV": 5.86, "onset_above_band_gap_eV": 0.05, "onset_of_direct_absorption_at_10_per_μm_eV": 6.9, "direct_absorption_at_589_nm_per_μm": 0, "efficiency_of_an_ideal_solar_cell_0.5_μm_thick_by_direct_absorption_percent": 0.0}, "ground_state": {"method": "r²SCAN", "program": "dft", "energy_above_hull_meV_per_atom": 1, "magnetic_order": "none"}, "notes_on_the_results": {"notes": ["Every transition is moved up by 0.66 eV, which makes the least direct gap 5.81 eV, as in HSE06. That is also its band gap.", "The transition across r²SCAN's least direct gap, at Γ, is allowed: its Kane energy 2|p|²/m is 3.13 eV, as a mean over polarisations (4.7 across c and 0.00 along c). That is summed over the 2 transitions within about 0.03 eV of the lowest.", "Some polarisation reaches 1 per μm at 5.83 eV, and at 6.79 eV all of them do, a spread of 0.96 eV. By axis, it is first reached at 5.83 eV across c and 6.79 eV along c.", "Up to 13 eV, the mean ε₂, smoothed by 0.1 eV, has peaks of 5.2 at 9.4 eV, 3.3 at 10.6 eV and 3.3 at 11.6 eV.", "Spin–orbit coupling, which is left out, narrows the least direct gap by 0.17 eV, and may move the onsets by as much.", "The onsets share the error of HSE06's gap. In our tests on crystals other than halides to which it gave 4 to 6 eV, HSE06 missed 14 measured band gaps by 0.4 eV on average, nearly always too narrow, and 28 edges of absorption by as much, either way."]}, "run_times": {"this_property": ["HSE06 single point with band energies (8 atoms, 50 k-points, bands at 4 k-points): 8 s on 16 vCPUs (AMD EPYC).", "r²SCAN single point with independent-particle optics (8 atoms, 144 k-points, 65 bands, k·p interpolation between the k-points): 27 s on 4 vCPUs (AMD EPYC).", "r²SCAN single point with independent-particle optics (8 atoms, 144 k-points, 1 k-point for the optics, 29 empty bands): 9 s on 4 vCPUs (AMD EPYC).", "Together these used 4.5 vCPU-minutes."]}}